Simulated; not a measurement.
{"formula": "Ca3Au4Ga4", "space_group": "Immm", "property": "relaxed structure and formation energy", "method": {"name": "r²SCAN", "program": "our DFT code", "known_error": "On alloys and other crystals with few anions or none in our tests, it missed measured formation enthalpies by 0.05 eV per atom and volumes by 1.5% on average. Its competing phases and elements may have used any of our builds. Put on one zero, their energies agreed within 0.13 meV per atom in nine of ten, but about one magnetic run in fifty ended in another state."}, "notes": ["A learned potential took the relaxation's first steps, and DFT finished it. No distortion of lower symmetry was looked for, except any that an order of spins or orbitals brings, so the crystal may be unstable against one.", "The values with spin–orbit coupling rest on a further run, with no atom moved. All the others leave it out. In our tests on six compounds, our DFT code and VASP differed by 0.01 eV per atom on average in the coupling's effect on the formation energy.", "The hull is built from a list of measured and predicted phases of these elements, in the same method. Most of those were relaxed by a learned potential and then loosely by DFT, which in a few left the potential's cell as it was.", "In our tests the cohesive energies of 22 transition metals missed by 0.4 eV per atom on average, and a compound carries its elements' errors in proportion.", "The states at the Fermi level are averaged over about 0.1 eV.", "A label such as Ca1 counts that element's sites, in the structure's order.", "The formation energy is relative to fcc Ca, fcc Au and α-Ga."], "caution": "Some of these results are doubtful; see the notes after them.", "values": {"formation_energy_eV_per_atom": -0.654, "energy_above_hull_meV_per_atom": 45, "cohesive_energy_eV_per_atom": 3.5, "band_gap_eV": 0.0, "states_at_fermi_level_per_eV_per_atom": 0.42, "unenhanced_sommerfeld_coefficient_mJ_per_K2_per_mol_of_atoms": 1.0, "density_g_per_cm3": 8.32, "volume_Å3_per_atom": 21.53, "magnetic_order": "none", "formation_energy_with_spin_orbit_eV_per_atom": -0.668, "band_gap_with_spin_orbit_eV": 0.0, "states_at_fermi_level_with_spin_orbit_per_eV_per_atom": 0.42, "dimensions_of_bonding": 3, "is_polar": false, "nearest_neighbours_Å": {"Ga–Ga": 2.5, "Au–Ga": 2.54, "Ca–Au": 3.18, "Ca–Ga": 3.24}, "neighbours": {"Ca1": "4 Au at 3.18 Å and 8 Ga at 3.28 Å", "Ca2": "6 Ga (2 at 3.24 and 4 at 3.27 Å) and 8 Au (2 at 3.26, 4 at 3.31 and 2 at 3.64 Å)", "Au1": "4 Ga (2 at 2.60 and 2 at 2.62 Å), 4 Au at 3.05 Å and 4 Ca (2 at 3.26 and 2 at 3.64 Å)", "Au2": "3 Ga (1 at 2.54 and 2 at 2.56 Å) and 6 Ca (2 at 3.18 and 4 at 3.31 Å)", "Ga1": "1 Ga at 2.50 Å, 2 Au at 2.56 Å and 6 Ca (2 at 3.24 and 4 at 3.28 Å)", "Ga2": "5 Au (1 at 2.54, 2 at 2.60 and 2 at 2.62 Å) and 4 Ca at 3.27 Å"}, "lowest_mixture_of_other_formulas": [{"formula": "CaAuGa", "space_group": "Imm2", "share_of_atoms": 0.545, "formation_energy_eV_per_atom": -0.776, "structure_is_by_analogy": true}, {"formula": "CaAu2Ga2", "space_group": "P4/nmm", "share_of_atoms": 0.455, "formation_energy_eV_per_atom": -0.605, "structure_is_by_analogy": true}], "energy_above_that_mixture_meV_per_atom": 45}, "structure": {"cell": {"a": 4.05, "b": 4.511, "c": 25.926}, "sites": [["Ca", "2a", 0, 0, 0], ["Ca", "4j", 0.5, 0, 0.3544], ["Au", "4i", 0, 0, 0.2559], ["Au", "4j", 0.5, 0, 0.0948], ["Ga", "4i", 0, 0, 0.4517], ["Ga", "4j", 0.5, 0, 0.1927]], "relaxed_in": "r²SCAN", "before_relaxation": {"source": "a calculated one from the Alexandria database", "space_group": "Immm", "cell": {"a": 4.085, "b": 4.55, "c": 26.275}, "sites": [["Ca", "2a", 0, 0, 0], ["Ca", "4j", 0.5, 0, 0.3542], ["Au", "4i", 0, 0, 0.256], ["Au", "4j", 0.5, 0, 0.0948], ["Ga", "4i", 0, 0, 0.4516], ["Ga", "4j", 0.5, 0, 0.1923]]}}, "notes_on_the_results": {"notes": ["Another structure of this formula, one from Alexandria in space group Immm too but with its atoms arranged differently, lies 43 meV per atom below the crystal. That structure has a formation energy of −0.697 eV per atom and 20.6 Å³ per atom, and is listed with 11 atoms in its primitive cell. On its own mesh of k-points, that structure's gap is zero in r²SCAN.", "The CaAuGa in the mixture lies 7 meV per atom below a measured form, which is in space group Pnma (COD 1510615).", "No lower state came from starting with parallel spins."]}, "run_times": {"relaxation_and_ground_state": ["The learned potential PET-MAD, first guess at the structure, which DFT may not use (11 atoms): 10 s on 4 vCPUs (Intel Xeon).", "Our DFT code, r²SCAN single point, 5 runs (11 atoms): from 8 s (144 k-points, spin-polarised, light settings) to 38 s (400 k-points) on 4 vCPUs, summing to 1.7 min.", "Our DFT code, r²SCAN relaxation, 2 runs (11 atoms, 4 steps): 18 s (400 k-points) and 21 s (200 k-points) on 16 vCPUs.", "Our DFT code, r²SCAN single point with band energies (11 atoms, 200 k-points, bands at 171 k-points): 10 s on 16 vCPUs (AMD EPYC).", "Our DFT code, r²SCAN single point with density of states (11 atoms, 147 k-points, 1,176-point k-mesh for the density of states): 11 s on 16 vCPUs (AMD EPYC).", "Our DFT code, r²SCAN+SOC single point with density of states (11 atoms, 147 k-points, 1,176-point k-mesh for the density of states): 77 s on 16 vCPUs (Intel Xeon).", "Together these used 44 vCPU-minutes."]}}